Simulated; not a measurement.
{"formula": "SnBi", "space_group": "Fmmm", "property": "orbital make-up of the electronic states", "method": {"name": "r²SCAN+rVV10, with Löwdin's projections of the states", "program": "our DFT code", "known_error": "In our tests on 61 crystals, our DFT code and VASP agreed within 0.05 eV on a centre and 1 point on a share nine times in ten, but another choice of orbitals often changes a share by 10 to 60% of itself, and typically moves a centre by 0.1 eV, or by 0.3 for an early metal's d and 0.7 for a metal's p."}, "notes": ["Our DFT code projects the states on free atoms' orbitals, made orthogonal by Löwdin's method, and our own script averages over energy, so counts and shares are approximate.", "A shell's centre is the mean energy of the middle 80% of its filled states, over all its element's atoms, and its marks are the means around their 10% and 90% points. Its count includes its share of the bonds, so a formally empty shell has one too.", "Energies are from the Fermi level, and states are counted down to −17 eV. A shell may have gaps between its marks, so its centre is a mean and needn't be a level. Weight in a distant band can pull a mark far out, and the centre too.", "Densities of states are of both spins, and are converged to about 5%, except beside narrow peaks and in dips. Those at the Fermi level are averaged over about 0.1 eV, so beside a steep edge they take in its tail.", "The rest of the states lies in shells that aren't named, such as most elements' outer s, or in no orbital, as between the atoms.", "These states are calculated without spin–orbit coupling, which would split Bi 6p and Sn 5p."], "caution": "The crystal's structure or ground state is in some doubt; see the notes after the results.", "structure": {"cell": {"a": 6.163, "b": 6.738, "c": 11.662}, "sites": [["Sn", "8h", 0, 0.223, 0], ["Bi", "8i", 0, 0, 0.2858]], "relaxed_in": "r²SCAN+rVV10", "starting_structure": "a calculated one from the Alexandria database"}, "values": {"filled_shells": {"Sn 5s": {"electrons_per_atom": 1.6, "centre_eV": -6.91, "lower_mark_eV": -9.6, "upper_mark_eV": -2.5}, "Sn 5p": {"electrons_per_atom": 2.4, "centre_eV": -3.03, "lower_mark_eV": null, "upper_mark_eV": -0.6}, "Bi 6s": {"electrons_per_atom": 1.9, "centre_eV": -10.87, "lower_mark_eV": -12.6, "upper_mark_eV": -5.5}, "Bi 6p": {"electrons_per_atom": 3.1, "centre_eV": -2.78, "lower_mark_eV": -7.3, "upper_mark_eV": -0.7}}, "states_at_the_fermi_level_per_eV_per_atom": 0.46, "mean_states_per_eV_per_atom_in_ranges_from_the_fermi_level": {"−1.5 to 0 eV": 0.53, "−0.3 to 0 eV": 0.51, "0 to 0.3 eV": 0.44, "0 to 1.5 eV": 0.46}, "shares_at_the_fermi_level_percent": {"Bi 6p": 45, "Sn 5p": 38, "Sn 5s": 9, "Bi 6s": 5, "the rest": 3}, "states_at_the_fermi_level_per_eV_per_atom_of_its_element": {"Sn 5s": 0.086, "Sn 5p": 0.35, "Bi 6s": 0.042, "Bi 6p": 0.42}}, "ground_state": {"method": "r²SCAN+rVV10", "program": "our DFT code", "energy_above_hull_meV_per_atom": 84, "magnetic_order": "none"}, "notes_on_the_results": {"notes": ["Part of Sn 5p lies far down, among the s bands, which pull its lower mark down to −8.8 eV, so that isn't given as a value.", "Within 1.5 eV of the Fermi level the density of states, per eV and atom and averaged over about 0.1 eV, is highest (0.70) at the lower end of that range. Within 1.5 eV of the Fermi level it is lowest (0.32) at +0.90 eV.", "The remaining notes are on the crystal's structure and ground state.", "The crystal's relaxation began in space group Cmce with 8 atoms in the primitive cell, and ended within 0.03 Å of the higher symmetry of space group Fmmm.", "Another structure of this formula, one built by analogy in space group Fm-3m, lies 15 meV per atom below the crystal."]}, "run_times": {"this_property": ["Our DFT code, r²SCAN+rVV10 single point with density of states (4 atoms, 9×9×9 k-mesh, 16×16×16 k-mesh for the density of states): 47 s on 16 vCPUs (Intel Xeon)."]}}